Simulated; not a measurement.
{"formula": "Ca2Mo3O8", "space_group": "P6_3mc", "property": "relaxed structure and formation energy", "method": {"name": "r²SCAN+U (U = 2.7 eV on Mo)", "program": "our DFT code", "known_error": "On oxides and halides with a U in our tests, it missed measured formation enthalpies by 0.03 eV per atom and volumes by 1% on average. Its competing phases and elements may have used one too. Put on one zero, their energies agreed within 0.13 meV per atom in nine of ten, but about one magnetic run in fifty ended in another state."}, "notes": ["DFT took every step of the relaxation. No distortion of lower symmetry was looked for, except any that an order of spins or orbitals brings, so the crystal may be unstable against one.", "The hull is built from a list of measured and predicted phases of these elements, in the same method. Most of those were relaxed by a learned potential and then loosely by DFT, which in a few left the potential's cell as it was.", "The energies of the metals with a U, and of O₂, F₂ and Cl₂, each have a shift that is fitted to measured formation enthalpies.", "A label such as Ca1 counts that element's sites, in the structure's order.", "The formation energy is relative to fcc Ca, Mo's fitted energy and O₂'s fitted energy.", "In r²SCAN+U, our DFT code puts Mo₂O₃, of which our lists have no measured sample, 0.2 eV per Mo below a mixture of Mo and MoO₂, with the metal at its fitted energy. VASP, whose U acts on other orbitals, puts it 0.1 eV above. So the energy of a reaction in which trivalent Mo changes its valence is unsure by a few tenths of an eV per Mo, which can bear on the energy above the hull.", "Its gap is called direct or indirect in the zone of the magnetic cell, which is twice as large as the crystal's primitive cell and folds its bands.", "The gap in r²SCAN+U may be too narrow, but a U on Mo or W can also open a gap in a crystal that is really a metal.", "r²SCAN+U can choose the wrong magnetic order, or give one to a crystal that really has none."], "caution": "Some of these results are doubtful; see the notes after them.", "values": {"formation_energy_eV_per_atom": -2.43, "energy_above_hull_meV_per_atom": 84, "band_gap_eV": 1.52, "gap_is_direct": false, "least_direct_gap_eV": 1.53, "density_g_per_cm3": 4.6, "volume_Å3_per_atom": 13.76, "magnetic_order": "antiferromagnetic", "kind_of_order_is_decided_in_this_method": true, "net_moment_μB_per_formula_unit": 0.0, "dimensions_of_bonding": 3, "is_polar": true, "nearest_neighbours_Å": {"Mo–O": 1.99, "Ca–O": 2.21}, "neighbours": {"Ca1": "4 O (3 at 2.21 and 1 at 2.27 Å) [CaO₄ tetrahedron, angles 105 to 113°]", "Ca2": "6 O (3 at 2.32 and 3 at 2.34 Å) [CaO₆ octahedron, angles 70 to 100°]", "Mo": "6 O at 1.99 to 2.17 Å [MoO₆ octahedron, angles 79 to 102°]", "O1": "3 Mo at 2.09 Å", "O2": "3 Mo at 2.17 Å and 1 Ca at 2.27 Å", "O3": "2 Mo at 1.99 Å (104° apart) and 1 Ca at 2.32 Å", "O4": "2 Mo at 2.06 Å and 2 Ca at 2.21 and 2.34 Å"}, "shortest_distances_of_other_pairs_Å": {"Mo–Mo": 3.14, "Ca–Mo": 3.44, "Ca–Ca": 3.86}, "lowest_mixture_of_other_formulas": [{"formula": "CaMo2O4", "space_group": "Pnma", "share_of_atoms": 0.538, "formation_energy_eV_per_atom": -2.387, "structure_is_from": "the Materials Project"}, {"formula": "CaMoO4", "space_group": "I4_1/a", "share_of_atoms": 0.462, "formation_energy_eV_per_atom": -2.662, "structure_is_from": "the Materials Project"}], "energy_above_that_mixture_meV_per_atom": 84}, "structure": {"cell": {"a": 6.361, "c": 10.209}, "sites": [["Ca", "2b", "1/3", "2/3", 0], ["Ca", "2b", "1/3", "2/3", 0.3851], ["Mo", "6c", 0.1645, 0.8355, 0.6684], ["O", "2a", 0, 0, 0.0657], ["O", "2b", "1/3", "2/3", 0.7774], ["O", "6c", 0.1623, 0.8377, 0.2522], ["O", "6c", 0.4732, 0.5268, 0.5577]], "relaxed_in": "r²SCAN+U (U = 2.7 eV on Mo)", "before_relaxation": {"source": "a calculated one from the Alexandria database", "space_group": "P6_3mc", "cell": {"a": 6.454, "c": 10.366}, "sites": [["Ca", "2b", "1/3", "2/3", 0], ["Ca", "2b", "1/3", "2/3", 0.3884], ["Mo", "6c", 0.164, 0.836, 0.6712], ["O", "2a", 0, 0, 0.0679], ["O", "2b", "1/3", "2/3", 0.7796], ["O", "6c", 0.1606, 0.8394, 0.2597], ["O", "6c", 0.4747, 0.5253, 0.5613]]}}, "notes_on_the_results": {"notes": ["Through its 4 O, Ca1 shares corners with 3 Ca (Ca–O–Ca 116°) and 9 Mo. Through its 6 O, Ca2 shares edges with 3 Mo, and corners with 3 Ca (Ca–O–Ca 116°) and 6 Mo. Through its 6 O, Mo shares edges with 1 Ca and 4 Mo, and corners with 5 Ca.", "Started from a learned potential's guess instead, DFT ends with 12 of the 26 atoms over 0.15 Å from the places that are given, by up to 0.22 Å for Ca, in a cell that is strained by up to 13%, and with other spins. That is 3390 meV higher for all 26 atoms together, or 130 meV per atom.", "Another structure of this formula, one from the Materials Project in space group P-1, lies 36 meV per atom below the crystal. That structure has a formation energy of −2.466 eV per atom and 13.4 Å³ per atom, and is listed with 13 atoms in its primitive cell. On its own mesh of k-points, that structure's gap is 1.6 eV in r²SCAN+U (a full calculation may find another magnetic order, and a gap that differs by about 1 eV).", "In its magnetic order, a distortion strains the crystal by up to 0.5% and shifts atoms by up to 0.03 Å, which is averaged out in the structure that is given.", "Occupations of the d shells' natural orbitals, out of 1 for each spin, with U = 2.7 eV on Mo: Mo, majority 0.98, 0.97, 0.38, 0.33, 0.30 and minority 0.33, 0.31, 0.21, 0.14 × 2.", "The electrons with a U may settle in several states, and this is the lowest that a search found in this cell.", "A U works against bonds between atoms of Mo or W, and favours moments in their place. In our tests the U stretched the Mo–Mo pairs of four halides 0.6 to 0.7 Å beyond their measured lengths, which r²SCAN alone missed by 0.2 to 0.3. It stretched two other crystals' by 0.2, and left several as they were. In this crystal, atoms of Mo or W have moments, and their polyhedra share edges or faces. Not all such neighbours really bond. But if these do, their moments, their couplings and the gap may be false, and a form with shorter bonds may be more stable. An oxide may also seem much more stable than it is: of 36 with such moments, the U lowered the energy above the hull in 28, and by over 100 meV per atom in 11."]}, "run_times": {"relaxation_and_ground_state": ["The learned potential PET-MAD, first guess at the structure, which DFT may not use (26 atoms): 16 s on 4 vCPUs (AMD EPYC).", "Our DFT code, r²SCAN+U single point, 8 runs (26 atoms): from 17 s (48 k-points, light settings) to 48 s (196 k-points) on 4 vCPUs (AMD EPYC), summing to 4.6 min.", "Our DFT code, r²SCAN+U single point, 15 runs (spin-polarised): from 17 s (26 atoms, 48 k-points, light settings) to 88 s (52 atoms, 72 k-points) on 16 vCPUs (AMD EPYC), summing to 7.3 min.", "Our DFT code, r²SCAN+U relaxation (26 atoms, 32 k-points, 8 steps): 37 s on 4 vCPUs (AMD EPYC).", "Our DFT code, r²SCAN+U relaxation, 3 runs (spin-polarised): from 20 s (26 atoms, 18 k-points, 6 steps) to 50 s (52 atoms, 12 k-points, 6 steps) on 16 vCPUs (AMD EPYC), summing to 90 s.", "Our DFT code, r²SCAN+U search for the lowest filling of the orbitals, 2 runs (spin-polarised, light settings): 62 s (52 atoms, 4 k-points) and 3.9 min (26 atoms, 18 k-points) on 4 vCPUs (AMD EPYC).", "Our DFT code, r²SCAN+U single point with band energies, 2 runs (52 atoms, 72 k-points, spin-polarised): 2.8 min (bands at 30 k-points) and 3.8 min (bands at 55 k-points) on 16 vCPUs (AMD EPYC).", "Together these used 4.8 vCPU-hours."]}}